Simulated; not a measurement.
{"formula": "K2Cr(CO3)(PO4)", "space_group": "P2_1/m", "property": "relaxed structure and formation energy", "method": {"name": "r²SCAN+U (U = 1 eV on Cr)", "program": "dft", "known_error": "On oxides and halides with a U in our tests, it missed measured formation enthalpies by 0.03 eV per atom and volumes by 1% on average. Its competing phases and elements may have used any of our builds. Put on one zero, their energies agreed within 0.13 meV per atom in nine of ten, but about one magnetic run in fifty ended in another state."}, "notes": ["A learned potential took the relaxation's first steps, and DFT finished it. No distortion of lower symmetry was looked for, except any that an order of spins or orbitals brings, so the crystal may be unstable against one.", "The hull is built from a list of measured and predicted phases of these elements, in the same method. Most of those were relaxed by a learned potential and then loosely by DFT, which in a few left the potential's cell as it was.", "The energies of the metals with a U, and of O₂, F₂ and Cl₂, each have a shift that is fitted to measured formation enthalpies.", "A label such as O1 counts that element's sites, in the structure's order.", "The formation energy is relative to bcc K, Cr's fitted energy, graphite, black P (measured enthalpies usually start from red P or else from white P, which lies higher) and O₂'s fitted energy.", "Our list of phases has no other structure of this formula, so none was compared.", "The relaxed crystal is itself among the listed phases, one from the Materials Project.", "In our tests on oxides, the gap in r²SCAN with a U missed measured ones by 0.5 eV on average, and was about as often too wide as too narrow.", "r²SCAN+U can choose the wrong magnetic order, or give one to a crystal that really has none."], "values": {"formation_energy_eV_per_atom": -2.254, "energy_above_hull_meV_per_atom": 22, "band_gap_eV": 3.17, "gap_is_direct": true, "least_direct_gap_eV": 3.17, "density_g_per_cm3": 2.72, "volume_Å3_per_atom": 14.52, "magnetic_order": "antiferromagnetic", "kind_of_order_is_decided_in_this_method": true, "net_moment_μB_per_formula_unit": 0.0, "dimensions_of_bonding": 3, "is_polar": false, "nearest_neighbours_Å": {"C–O": 1.23, "P–O": 1.54, "Cr–O": 1.98, "K–O": 2.5}, "neighbours": {"K": "7 O at 2.50 to 3.07 Å and 1 K at 2.93 Å [1 more O at 3.66 Å]", "Cr": "6 O at 1.98 to 2.05 Å [CrO₆ octahedron, angles 66 to 105°]", "C": "3 O (1 at 1.23, 1 at 1.31 and 1 at 1.32 Å)", "P": "4 O (3 at 1.54 and 1 at 1.55 Å)", "O1 and O3": "1 C at 1.31 to 1.32 Å, 1 Cr at 1.98 to 2.00 Å (C–O–Cr 92°) and 2 K at 2.50 to 2.59 Å", "O2": "1 C at 1.23 Å and 2 K at 2.61 Å", "O4 and O5": "1 P at 1.54 to 1.55 Å, 1 Cr at 1.99 to 2.01 Å (P–O–Cr 144 to 150°) and 2 K at 2.73 to 2.94 Å", "O6": "1 P at 1.54 Å, 1 Cr at 2.05 Å (P–O–Cr 141°) and 2 K at 2.77 and 3.07 Å"}, "shortest_distances_of_other_pairs_Å": {"K–Cr": 3.35}, "lowest_mixture_of_other_formulas": [{"formula": "K3Cr(PO4)2", "space_group": "P2_1/m", "share_of_atoms": 0.583, "formation_energy_eV_per_atom": -2.527, "structure_is_by_analogy": true}, {"formula": "KCr(CO3)2", "space_group": "R-3", "share_of_atoms": 0.417, "formation_energy_eV_per_atom": -1.924, "structure_is_from": "Alexandria"}], "energy_above_that_mixture_meV_per_atom": 22}, "structure": {"cell": {"a": 5.49, "b": 6.593, "c": 9.627, "beta": 91.24}, "sites": [["K", "4f", 0.2506, 0.0275, 0.2572], ["Cr", "2e", 0.2226, 0.25, 0.8576], ["C", "2e", 0.2635, 0.25, 0.6076], ["P", "2e", 0.7241, 0.25, 0.0667], ["O", "2e", 0.0552, 0.25, 0.6708], ["O", "2e", 0.288, 0.25, 0.4808], ["O", "2e", 0.4461, 0.25, 0.6984], ["O", "2e", 0.451, 0.25, 0.0213], ["O", "2e", 0.8886, 0.25, 0.9392], ["O", "4f", 0.2247, 0.5596, 0.8439]], "relaxed_in": "r²SCAN+U (U = 1 eV on Cr)", "before_relaxation": {"source": "a calculated one from the Materials Project", "space_group": "P2_1/m", "cell": {"a": 5.586, "b": 6.698, "c": 9.725, "beta": 90.45}, "sites": [["K", "4f", 0.2439, 0.0243, 0.2584], ["Cr", "2e", 0.2284, 0.25, 0.8577], ["C", "2e", 0.2712, 0.25, 0.6051], ["P", "2e", 0.7243, 0.25, 0.0669], ["O", "2e", 0.0638, 0.25, 0.6693], ["O", "2e", 0.2957, 0.25, 0.4781], ["O", "2e", 0.4523, 0.25, 0.6947], ["O", "2e", 0.4555, 0.25, 0.0201], ["O", "2e", 0.8925, 0.25, 0.9401], ["O", "4f", 0.2289, 0.561, 0.8435]]}}, "notes_on_the_results": {"notes": ["Through its 6 O, Cr shares an edge with 1 C, and corners with 4 P. Through its 3 O, C shares an edge with 1 Cr. Through its 4 O, P shares corners with 4 Cr. That count leaves out K.", "Occupations of the d shells' natural orbitals, out of 1 for each spin, with U = 1 eV on Cr: Cr, majority 0.98 × 3, 0.31, 0.27 and minority 0.23, 0.21, 0.09, 0.08, 0.07.", "The band gap is direct, at the zone-boundary point k = (0, 0, 0.5). The conduction bands are as low at Γ, to within 0.01 eV. Here k is in the reciprocal axes of the conventional cell."]}, "run_times": {"relaxation_and_ground_state": ["The learned potential PET-OMat, first guess at the structure, which DFT may not use (24 atoms): 12 s on 4 vCPUs (AMD EPYC).", "r²SCAN+U single point, 5 runs (24 atoms): from 15 s (30 k-points, light settings) to 33 s (30 k-points, spin-polarised, light settings) on 4 vCPUs (Intel Xeon), summing to 1.9 min.", "r²SCAN+U single point, 14 runs (spin-polarised): from 8 s (24 atoms, 36 k-points, light settings) to 69 s (24 atoms, 120 k-points) on 16 vCPUs (Intel Xeon), summing to 4.3 min.", "r²SCAN+U relaxation (24 atoms, 24 k-points, spin-polarised, 6 steps): 17 s on 16 vCPUs (Intel Xeon).", "r²SCAN+U single point with band energies, 2 runs (24 atoms, 120 k-points, spin-polarised): 52 s (bands at 21 k-points) and 2.6 min (bands at 94 k-points) on 16 vCPUs (Intel Xeon).", "Together these used 2.3 vCPU-hours."]}}